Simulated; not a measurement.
{"formula": "K3Zn2Cl2F5", "space_group": "I4/mmm", "property": "relaxed structure and formation energy", "method": {"name": "r²SCAN", "program": "dft", "known_error": "On oxides and halides in our tests, it missed measured formation enthalpies by 0.07 eV per atom and volumes by 1% on average. Its competing phases and elements may have used any of our builds. Put on one zero, their energies agreed within 0.13 meV per atom in nine of ten, but about one magnetic run in fifty ended in another state."}, "notes": ["A learned potential took the relaxation's first steps, and DFT finished it. No distortion of lower symmetry was looked for, except any that an order of spins or orbitals brings, so the crystal may be unstable against one.", "The hull is built from a list of measured and predicted phases of these elements, in the same method. Most of those were relaxed by a learned potential and then loosely by DFT, which in a few left the potential's cell as it was.", "A label such as K1 counts that element's sites, in the structure's order.", "The formation energy is relative to bcc K, hcp Zn, Cl₂ molecules and F₂ molecules.", "Our list of phases has no other structure of this formula, so none was compared.", "The gap of a halide in r²SCAN is typically 25 to 35% too narrow, by our tests."], "values": {"formation_energy_eV_per_atom": -2.576, "energy_above_hull_meV_per_atom": 15, "cohesive_energy_eV_per_atom": 3.62, "band_gap_eV": 4.81, "gap_is_direct": false, "least_direct_gap_eV": 5.03, "density_g_per_cm3": 3.42, "volume_Å3_per_atom": 16.74, "magnetic_order": "none", "dimensions_of_bonding": 3, "is_polar": false, "nearest_neighbours_Å": {"Zn–F": 1.99, "Zn–Cl": 2.38, "K–F": 2.81}, "neighbours": {"K1": "12 F (8 at 2.84 and 4 at 2.96 Å) [KF₁₂ cuboctahedron]", "K2": "4 F at 2.81 Å and 5 Cl (4 at 3.02 and 1 at 3.28 Å)", "Zn": "5 F (1 at 1.99 and 4 at 2.10 Å) and 1 Cl at 2.38 Å [ZnF₅Cl octahedron]", "Cl": "1 Zn at 2.38 Å and 5 K (4 at 3.02 and 1 at 3.28 Å)", "F1": "2 Zn at 1.99 Å (180° apart) and 4 K at 2.96 Å", "F2": "2 Zn at 2.10 Å (176° apart) and 4 K (2 at 2.81 and 2 at 2.84 Å)"}, "shortest_distances_of_other_pairs_Å": {"K–Zn": 3.47, "K–K": 3.8, "Zn–Zn": 3.98}, "lowest_mixture_of_other_formulas": [{"formula": "KZnF3", "space_group": "Pm-3m", "share_of_atoms": 0.694, "formation_energy_eV_per_atom": -2.836, "structure_is_from": "the Materials Project"}, {"formula": "K2ZnCl4", "space_group": "Pna2_1", "share_of_atoms": 0.194, "formation_energy_eV_per_atom": -1.921}, {"formula": "KCl", "space_group": "Fm-3m", "share_of_atoms": 0.111, "formation_energy_eV_per_atom": -2.238, "structure_is_from": "the Materials Project"}], "energy_above_that_mixture_meV_per_atom": 15}, "structure": {"cell": {"a": 4.189, "c": 22.896}, "sites": [["K", "2a", 0, 0, 0], ["K", "4e", 0, 0, 0.1661], ["Zn", "4e", 0, 0, 0.4131], ["Cl", "4e", 0, 0, 0.3092], ["F", "2b", 0, 0, 0.5], ["F", "8g", 0, 0.5, 0.0841]], "relaxed_in": "r²SCAN", "before_relaxation": {"source": "a calculated one, made by putting other elements into a structure from the Materials Project or the Crystallography Open Database and relaxing it with the learned potential PET-OMat", "space_group": "I4/mmm", "cell": {"a": 4.277, "c": 23.431}, "sites": [["K", "2a", 0, 0, 0], ["K", "4e", 0, 0, 0.1663], ["Zn", "4e", 0, 0, 0.4134], ["Cl", "4e", 0, 0, 0.311], ["F", "2b", 0, 0, 0.5], ["F", "8g", 0, 0.5, 0.0841]]}}, "notes_on_the_results": {"notes": ["Through its 1 Cl and 5 F, Zn shares corners with 5 Zn (Zn–F–Zn 176 to 180°). That count leaves out K.", "No moments survive from a start with parallel spins.", "The band gap is indirect, from the zone-boundary point k = (0.5, 0.5, 0) to Γ. The least direct gap lies at Γ. Here k is in the reciprocal axes of the conventional cell."]}, "run_times": {"relaxation_and_ground_state": ["The learned potential PET-MAD, first guess at the structure, which DFT may not use (12 atoms): 17 s on 4 vCPUs (AMD EPYC).", "r²SCAN single point, 2 runs (12 atoms): 7 s (49 k-points, spin-polarised) and 15 s (243 k-points) on 4 vCPUs (Intel Xeon).", "r²SCAN relaxation (12 atoms, 49 k-points, 4 steps): 14 s on 4 vCPUs (Intel Xeon).", "r²SCAN single point with band energies, 2 runs (12 atoms, 49 k-points): 8 s (bands at 12 k-points) and 17 s (bands at 47 k-points) on 4 vCPUs (Intel Xeon).", "Together these used 5.2 vCPU-minutes."]}}